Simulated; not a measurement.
{"formula": "PbZrO3", "space_group": "Pbam", "property": "Raman spectrum", "method": {"name": "harmonic modes at Γ, from force constants, Born charges and Raman tensors by perturbation theory in r²SCAN, with Placzek's formula for a powder's areas at 532 nm and 300 K, off resonance", "program": "The DFT code, with our own scripts for the modes, their symmetries and their areas", "known_error": "In our tests on 40 insulators, half of 110 measured Raman lines were met within 1.4%, and nine in ten within 7%; the line of largest area was the one that is measured strongest in 8 of 10 crystals (whose spectra we took from memory), and no efficiency was set against a measured one."}, "notes": ["Strongest means of largest area. Widths aren't calculated, and a narrow line may stand taller.", "The vibrations are calculated without spin–orbit coupling, which can shift them with such heavy atoms.", "The remaining notes are on the crystal's structure and ground state.", "The gap in r²SCAN is typically 20 to 30% too narrow, by our tests.", "With spin–orbit coupling a gap in r²SCAN is usually too narrow, so it needn't be nearer the real one than the gap without."], "caution": "Some of these results are doubtful; see the notes after them.", "values": {"lines_allowed_by_symmetry": 60, "strongest_line_cm-1": 61, "strongest_line_percent_of_area": 23, "strongest_line_efficiency_1e-9_per_cm_per_sr": 330, "total_efficiency_1e-9_per_cm_per_sr": 1400, "lines": [{"frequency_cm-1": 28, "symmetry": "B2g", "area_percent_of_strongest": null, "kinetic_energy_and_motion": "Pb 85%"}, {"frequency_cm-1": 58, "symmetry": "Ag", "area_percent_of_strongest": 18, "kinetic_energy_and_motion": "Pb 92%"}, {"frequency_cm-1": 61, "symmetry": "Ag", "area_percent_of_strongest": 100, "kinetic_energy_and_motion": "Pb 86%"}, {"frequency_cm-1": 145, "symmetry": "Ag", "area_percent_of_strongest": 49, "kinetic_energy_and_motion": "O 84%"}, {"frequency_cm-1": 210, "symmetry": "Ag", "area_percent_of_strongest": 19, "kinetic_energy_and_motion": "Zr 55%, O 38%"}, {"frequency_cm-1": 290, "symmetry": "Ag", "area_percent_of_strongest": 18, "kinetic_energy_and_motion": "O 61%, Zr 38%"}, {"frequency_cm-1": 351, "symmetry": "Ag", "area_percent_of_strongest": 18, "kinetic_energy_and_motion": "O 97%"}, {"frequency_cm-1": 476, "symmetry": "B2g", "area_percent_of_strongest": 17, "kinetic_energy_and_motion": "O 97%; stretches Zr–O"}, {"frequency_cm-1": 523, "symmetry": "Ag", "area_percent_of_strongest": 21, "kinetic_energy_and_motion": "O 95%; stretches Zr–O"}, {"frequency_cm-1": 777, "symmetry": "B3g", "area_percent_of_strongest": "<1", "kinetic_energy_and_motion": "O 100%; stretches Zr–O"}], "other_lines_cm-1": [47, 48, 49, 51, 64, 66, 76, 78, 91, 108, 110], "optical_modes_by_where_symmetry_allows_them": {"Raman": "16Ag + 16B1g + 14B2g + 14B3g", "infrared": "11B1u + 17B2u + 17B3u", "neither Raman nor infrared": "12Au"}, "mean_electronic_permittivity": 5.65}, "measured": ["Measured: electronic permittivity 4.8."], "structure": {"cell": {"a": 5.915, "b": 11.827, "c": 8.219}, "sites": [["Pb", "4g", 0.2032, 0.1298, 0], ["Pb", "4h", 0.1942, 0.1237, 0.5], ["Zr", "8i", 0.2398, 0.376, 0.2504], ["O", "4e", 0, 0, 0.2966], ["O", "4f", 0, 0.5, 0.2691], ["O", "4g", 0.1987, 0.9036, 0], ["O", "4h", 0.2235, 0.8446, 0.5], ["O", "8i", 0.0326, 0.2383, 0.2201]], "relaxed_in": "r²SCAN", "starting_structure": "a measured one from the Crystallography Open Database"}, "ground_state": {"method": "r²SCAN", "program": "dft", "energy_above_hull_meV_per_atom": 34, "magnetic_order": "none"}, "notes_on_the_results": {"notes": ["Of the 60 lines, 10 are described in full, and 39 of the highest aren't listed at all. What is described has about 61% of the area, and takes in the 8 strongest above 50 cm⁻¹.", "Its lines under 50 cm⁻¹ aren't counted among the strongest, in the shares or in the efficiencies. They lie close to the laser's own line, and their areas go nearly as the inverse square of an unsure frequency. As calculated, and in percent of the strongest line above 50 cm⁻¹, those areas are 43 at 28, 2 at 47, 12 at 48 and 3 at 49 cm⁻¹.", "In its harmonic spectrum, by frozen waves, a mode at Γ or on the zone's boundary is too soft, beside the calculation's noise, to be sure of its frequency or that it's real.", "The remaining notes are on the crystal's structure and ground state.", "The ground state's band edges weren't searched for again with spin–orbit coupling, so its gap with that may be too wide."]}, "run_times": {"this_property": ["r²SCAN DFPT Γ-point phonons, permittivity and Born charges with their ground state (40 atoms, 16 k-points, 256-point k-mesh for the field's response in a reduced basis): 56 min on 16 vCPUs (AMD EPYC).", "r²SCAN DFPT Raman tensors and χ⁽²⁾ with their ground state (40 atoms, 12 k-points, 192-point k-mesh for the field's response in a reduced basis): 57 min on 32 vCPUs (AMD EPYC).", "Together these used 45 vCPU-hours."]}}